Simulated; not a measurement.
{"formula": "Sn6SbAs2Te3", "space_group": "C2/m", "property": "Mössbauer parameters", "of": {"nucleus": "119Sn"}, "method": {"name": "r²SCAN+rVV10", "program": "dft", "known_error": "In our tests its isomer shifts missed 27 measured ones by 0.12 mm/s on average, and its splittings were typically a quarter off, and too large for tin(II)."}, "notes": ["The parameters are for atoms at rest. Velocities are for the γ ray of 23.87 keV. The splitting has the sign of eQVzz, for the excited level's tabulated quadrupole moment Q of −132 mb (Stone, IAEA, INDC(NDS)-0833, 2021). A site's number counts its element's sites in the structure's order.", "The isomer shift is against CaSnO₃ or SnO₂, from the density at the nucleus by a straight line that is fitted to the measured shifts of 27 sites. How well it ranks similar crystals hasn't been tested.", "Spin–orbit coupling is left out, which can move the gradients at and beside Sn, Sb and Te. In our tests it moved some heavy elements' by next to nothing, and Bi's in Bi₂Se₃ by over half."], "values": {"sites": {"Sn1": {"isomer_shift_mm_per_s": 2.91, "quadrupole_splitting_mm_per_s": 0.36, "Vzz_1e21_V_per_m2": -4.15, "asymmetry": 0.54, "Vzz_axis": "along its bonds to Sb and Te"}, "Sn2": {"isomer_shift_mm_per_s": 2.94, "quadrupole_splitting_mm_per_s": 0.28, "Vzz_1e21_V_per_m2": -3.3, "asymmetry": 0.47, "Vzz_axis": "along its bonds to Sb and Te"}}, "mean_isomer_shift_mm_per_s": 2.93}, "structure": {"cell": {"a": 7.413, "b": 12.727, "c": 7.511, "beta": 108.65}, "sites": [["Sn", "4i", 0.2743, 0, 0.7772], ["Sn", "8j", 0.2505, 0.3261, 0.772], ["Sb", "2a", 0, 0, 0], ["As", "4g", 0, 0.3325, 0], ["Te", "2d", 0, 0.5, 0.5], ["Te", "4h", 0, 0.1629, 0.5]], "relaxed_in": "r²SCAN+rVV10", "starting_structure": "a calculated one from the Alexandria database"}, "ground_state": {"method": "r²SCAN+rVV10", "program": "dft", "energy_above_hull_meV_per_atom": 40, "magnetic_order": "none"}, "notes_on_the_results": {"notes": ["At Sn1, a coarser mesh of k-points changes the quadrupole splitting by 0.02 mm/s.", "At Sn2, a coarser mesh of k-points changes the quadrupole splitting by 0.02 mm/s.", "By Löwdin's projections, Sn1's valence shell holds 1.70 s and 2.12 p electrons, of which the p orbital along the axis of Vzz holds 0.74 electrons, and the two across it 0.69 each on average; Sn2's valence shell holds 1.72 s and 2.10 p electrons, of which the p orbital along the axis of Vzz holds 0.73 electrons, and the two across it 0.69 each on average. These counts move charge from anions to cations, so they compare only between sites with like neighbours, and to about 0.03 electron. In our tests an imbalance of under 0.2 electron followed the gradient poorly. In a few test crystals an s electron was worth about +3.6 mm/s of shift, and a p electron −0.4."]}, "run_times": {"this_property": ["r²SCAN+rVV10 single point with electric field gradients, 2 runs (12 atoms): 19 s (256 k-points) and 30 s (576 k-points) on 16 vCPUs (AMD EPYC).", "r²SCAN+rVV10 single point (12 atoms, 256 k-points): 29 s on 16 vCPUs (AMD EPYC).", "Together these used 21 vCPU-minutes."]}}